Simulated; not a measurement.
{"formula": "Ba3Ag2Zn2P4", "space_group": "P-3m1", "property": "plasma frequency and Fermi velocity", "method": {"name": "r²SCAN+rVV10", "program": "The DFT code and BoltzTraP2 26.3.1", "known_error": "In our tests on 28 metals, its plasma frequencies missed the measured ones by 13% in the median and were mostly too high, most of all in the magnets Fe and FeSn, at 1.7 and 2.6 times the measured."}, "notes": ["The sums over the Fermi surface are at 300 K, without spin–orbit coupling. The plasma frequency is Drude's, unscreened. All electrons are taken to have one mean free path λ, which isn't calculated. Correlations that make electrons heavier are left out."], "caution": "Some of these results are doubtful; see the notes after them.", "structure": {"cell": {"a": 4.35, "c": 16.264}, "sites": [["Ba", "1a", 0, 0, 0], ["Ba", "2c", 0, 0, 0.2795], ["Ag", "2d", "1/3", "2/3", 0.1402], ["Zn", "2d", "1/3", "2/3", 0.5554], ["P", "2d", "1/3", "2/3", 0.405], ["P", "2d", "1/3", "2/3", 0.8609]], "relaxed_in": "r²SCAN+rVV10", "starting_structure": "a calculated one from the Open Quantum Materials Database"}, "values": {"plasma_frequency_eV": 0.83, "rms_fermi_velocity_1e5_m_per_s": 4.24, "resistivity_times_mean_free_path_1e-16_ohm_m2": 341, "lowest_plasma_frequency_eV": null, "highest_plasma_frequency_eV": 1.02, "resistivity_times_mean_free_path_along_best_axis_1e-16_ohm_m2": 228, "resistivity_times_mean_free_path_along_worst_axis_1e-16_ohm_m2": null}, "ground_state": {"method": "r²SCAN+rVV10", "program": "dft", "energy_above_hull_meV_per_atom": 55, "magnetic_order": "none"}, "notes_on_the_results": {"notes": ["The plasma frequency is 1.02 eV in the ab plane and 0.07 along c, with a root mean square of 0.83. On their own k-mesh, these sums have 0.036 states per eV and atom at the Fermi level.", "The resistivity times λ is 228 × 10⁻¹⁶ Ω m² in the ab plane and 24000 along c, with a harmonic mean of 341. A product of over 999 isn't given as a value, since it is only rough, and the k-mesh's noise can make it far too low.", "The figures for the poorest direction aren't settled, since a plasma frequency differs by 0.12 eV between the two densest k-meshes that were used.", "A check of the slopes at some points suggests that the interpolation makes the plasma frequency about 3% too low.", "In this method it has few carriers, whose number rests on a slight overlap of the bands, so these figures are only rough.", "The remaining notes are on the crystal's structure and ground state.", "The ground state's bands, in r²SCAN+rVV10, touch or overlap only slightly, and that functional can close a real gap."]}, "run_times": {"this_property": ["r²SCAN+rVV10 single point with band energies, 26 runs (11 atoms, 225 k-points): from 10 s (bands at 38 k-points) to 94 s (bands at 1,571 k-points) on 16 vCPUs, summing to 19 min.", "BoltzTraP2, band interpolation and Boltzmann transport, 5 runs (11 atoms, 6 bands): from 3 s (38 irreducible k-points) to 18 s (1,693 irreducible k-points) on 4 vCPUs (AMD EPYC), summing to 32 s.", "BoltzTraP2, band interpolation and Boltzmann transport, 2 runs (11 atoms, 6 bands): 1.9 min (5,102 irreducible k-points) and 19 min (15,716 irreducible k-points) on 32 vCPUs (AMD EPYC).", "Together these used 16 vCPU-hours."]}}